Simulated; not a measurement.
{"formula": "Ti2GeSi3", "space_group": "C222_1", "property": "lattice thermal conductivity", "of": {"temperature_K": 600}, "method": {"name": "the phonons' Boltzmann equation with three-phonon, four-phonon and isotope scattering but none by electrons, and wave-like tunnelling between branches, on forces from r²SCAN", "program": "The DFT code, phono3py 4.13 and FourPhonon 1.3, with our own scripts for the force constants", "known_error": "In our test on six metals, against the lattice's part in published calculations that have the electrons' scattering, three came within 15% and three were about 2 to 4 times too high, and four carbides and nitrides that we checked for their high values were 4 to 9 times too high."}, "notes": ["The conductivity is the ordered model's. Scattering by disorder is left out, so the disordered alloy's may be several times lower, above all where it mixes unlike masses.", "The conductivity is a mean over directions, for the perfect lattice as it is at 0 K, whether or not that survives to this temperature.", "The force constants were fitted to the forces in 118 randomly displaced supercells, without the long-range forces of Born charges, which need a gap.", "In r²SCAN the crystal has no gap, or one of under 0.1 eV. Heat that electrons carry, which is most of a good metal's, is left out, and so is their scattering of phonons. In our test, InAs, InSb and black phosphorus, whose calculated gaps are under 0.1 eV, came within 13% of their measured conductivities. Cu, TiC and θ-TaN came within 15% of the lattice's part in published calculations that have that scattering, but W was 4 times as high. Al was about 2 to 3.5 times as high as published even without it. TiN, HfN, TaC and NbC, which were checked for their high values, were 4 to 9 times as high as published lattice parts.", "The strongest bonds set the cubic forces' share, which says little of a loosely held atom.", "The carriers' medians are weighted by the heat that each mode carries, and that of the free path needn't be the product of the other two. These medians follow whichever modes still carry the heat, so more scattering can raise them.", "Branches are counted from the lowest at each wavevector.", "The phonons' mesh has 770 wavevectors, and a listed mode's share of the heat is that of all its equivalent wavevectors together. The modes nearest Γ also stand for the longer waves that the mesh misses, so their shares, and those of the lowest frequencies, depend on the mesh.", "Tunnelling between branches is in the conductivity, and is left out of the shares of the heat and of the medians. Tunnelling isn't calculated again for any figure in grains, with one isotope or without four-phonon scattering.", "The grains' walls are taken to scatter every phonon.", "The heat capacity and the diffusivity too are the vibrations' alone.", "The supercells' electrons are smeared by 0.2 eV, which weakens any anomaly that comes from the Fermi surface.", "Wavevectors q are in the reciprocal axes of the conventional cell."], "caution": "Some of these results are doubtful; see the notes after them.", "structure": {"cell": {"a": 4.843, "b": 8.335, "c": 8.581}, "sites": [["Ti", "4a", 0.2472, 0, 0], ["Ti", "4b", 0, 0.751, 0.25], ["Ge", "4b", 0, 0.4146, 0.25], ["Si", "4b", 0, 0.0873, 0.25], ["Si", "8c", 0.244, 0.1638, 0.4968]], "relaxed_in": "r²SCAN", "starting_structure": "an ordered model of a disordered alloy, made by putting other elements into a structure from the Materials Project or the Crystallography Open Database and relaxing it with the learned potential PET-OMat"}, "values": {"conductivity_W_per_m_K": 5.4, "conductivity_by_axis_W_per_m_K": {"a": 4.7, "b": 5.2, "c": 6.4}, "isotopically_pure_conductivity_W_per_m_K": 5.5, "conductivity_in_100_nm_grains_W_per_m_K": 3.7, "lattice_thermal_diffusivity_mm2_per_s": 2.0, "isochoric_heat_capacity_MJ_per_m3_K": 2.78, "heat_carriers": {"median_free_path_nm": 32, "median_speed_km_per_s": 4.0, "median_lifetime_ps": 6.6, "percent_of_heat_capacity_that_carries_half_the_heat": 0.48}, "frequency_below_which_heat_is_carried_cm-1": {"50%": 80, "90%": 229}, "percent_of_heat_by_frequency_cm-1": {"0 to 50": 27, "50 to 100": 38, "100 to 150": 18, "150 to 200": 5, "200 to 250": 5, "250 to 300": 5, "over 300": 3}, "percent_of_heat_by_branch": {"1": 33, "2": 19, "3": 23, "4": 4, "5": 4, "6": 1, "7 to 36": 16}, "modes_that_carry_the_most_heat": [{"branch": 1, "at": "q = (0, 1/7, 0)", "equivalent_wavevectors": 2, "frequency_cm-1": 22, "speed_km_per_s": 3.8, "lifetime_ps": 210, "percent_of_heat": 5.5}, {"branch": 1, "at": "q = (0, 0, 1/5)", "equivalent_wavevectors": 2, "frequency_cm-1": 31, "speed_km_per_s": 3.9, "lifetime_ps": 83, "percent_of_heat": 3.5}, {"branch": 3, "at": "q = (0, 1/7, 1/5)", "equivalent_wavevectors": 4, "frequency_cm-1": 74, "speed_km_per_s": 7.9, "lifetime_ps": 12, "percent_of_heat": 3.2}, {"branch": 3, "at": "q = (1/11, 1/7, 1/5)", "equivalent_wavevectors": 8, "frequency_cm-1": 86, "speed_km_per_s": 7.2, "lifetime_ps": 8.4, "percent_of_heat": 3.1}, {"branch": 1, "at": "q = (1/11, 1/7, 0)", "equivalent_wavevectors": 4, "frequency_cm-1": 37, "speed_km_per_s": 4.4, "lifetime_ps": 36, "percent_of_heat": 2.5}, {"branch": 3, "at": "q = (0, 0, 1/5)", "equivalent_wavevectors": 2, "frequency_cm-1": 70, "speed_km_per_s": 8.6, "lifetime_ps": 12, "percent_of_heat": 2.4}, {"branch": 3, "at": "q = (1/11, 0, 0)", "equivalent_wavevectors": 2, "frequency_cm-1": 48, "speed_km_per_s": 7.5, "lifetime_ps": 18, "percent_of_heat": 2.0}, {"branch": 3, "at": "q = (1/11, 0, 1/5)", "equivalent_wavevectors": 4, "frequency_cm-1": 81, "speed_km_per_s": 7.7, "lifetime_ps": 7.9, "percent_of_heat": 2.0}], "heat_capacity_weighted_anharmonic_linewidth_percent_of_frequency": 1.4, "cubic_forces_at_classical_thermal_displacements_percent_of_harmonic": 21, "four_phonon_percent_of_heat_carrying_phonons_scattering": 9, "tunnelling_percent_of_conductivity": 6}, "ground_state": {"method": "r²SCAN", "program": "dft", "energy_above_hull_meV_per_atom": 65, "magnetic_order": "none"}, "notes_on_the_results": {"notes": ["Its phonons live so long that scattering by electrons, which is left out, may well dominate. So the conductivity may be several times too high, and fall too fast with temperature.", "The conductivity would be 11% higher without four-phonon scattering, and unchanged in the relaxation-time approximation.", "Our own correction for the longest sound waves, which phono3py's mesh samples poorly, gives 15% of the conductivity.", "A separate calculation of its harmonic spectrum, by frozen waves, found no imaginary mode at its own wavevectors."]}, "run_times": {"this_property": ["Drawing of randomly displaced supercells: 1 s on 4 vCPUs (Intel Xeon).", "r²SCAN single point, 122 runs: from 12 s (36 atoms, 30 k-points) to 53 s (60 atoms, 48 k-points) on 16 vCPUs (AMD EPYC), summing to 46 min.", "phono3py and FourPhonon, phonon Boltzmann transport with three-phonon scattering and randomly sampled four-phonon processes, after a fit of force constants to given forces (12 atoms, 770 three-phonon q-points): 4.3 min on 16 vCPUs (Intel Xeon).", "Together these used 13 vCPU-hours."]}}